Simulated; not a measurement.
{"formula": "LiYF4", "space_group": "I4_1/a", "property": "the electronic and static permittivities, Born charges and optical vibrations at Γ", "method": {"name": "the dielectric response, starting from the crystal as relaxed in r²SCAN0", "program": "our DFT code", "run_in": "r²SCAN0", "as_run": ["Our DFT code calculated the response to a field and the vibrations at Γ by perturbation theory in r²SCAN0, for the relaxed crystal. The force constants come from a coarser k-mesh than usual, and are corrected by the change that r²SCAN shows between the two."], "by_quantity": ["birefringence: r²SCAN0, of the electrons alone, at long wavelengths; in size", "refractive index: r²SCAN0, of the electrons alone, at long wavelengths"], "in_general": "Perturbation theory gives the electronic permittivity and, except in most magnets, the Born charges. Where it can't take the ground state's functional, another stands in. Harmonic vibrations give the ions' part. Against measurements, r²SCAN's electronic permittivity was typically 5% off (HSE06's 2%), at worst 31% high or 66% low, and the top frequency 3%. Across 120 crystals, r²SCAN's static permittivity was typically 4% off below 20, and 21% above. Our DFT code gives the electrons' response and force constants. A repeat uses VASP. Our own scripts take slopes where runs give only forces or Berry phases, impose symmetry and sum rules, find the modes, and apply Gonze and Lee's formulas."}, "notes": ["Our DFT code calculated the response to a field and the vibrations at Γ by perturbation theory in r²SCAN0, for the relaxed crystal. The force constants come from a coarser k-mesh than usual, and are corrected by the change that r²SCAN shows between the two."], "structure": {"origin_choice": 2, "cell": {"a": 5.135, "c": 10.682}, "sites": [["Li", "4a", 0, 0.25, 0.125], ["Y", "4b", 0, 0.25, 0.625], ["F", "16f", 0.1635, 0.0308, 0.794]], "relaxed_in": "r²SCAN0", "starting_structure": "a measured one from the Crystallography Open Database"}, "values": {"electronic_permittivity": 2.13, "static_permittivity": 7.3, "refractive_index": 1.459, "birefringence": 0.024, "lowest_optical_vibration_at_Γ_in_cm⁻¹": 146, "highest_vibration_at_Γ_without_the_longitudinal_shift_in_cm⁻¹": 476, "highest_vibration_at_Γ_with_the_longitudinal_shift_in_cm⁻¹": 597}, "notes_on_the_results": {"notes": ["Electronic permittivity ε∞, with the ions held: 2.11 in the plane of a and b and 2.18 along c, with a mean of 2.13. Well below the gap and above the vibrations, the mean gives a refractive index of 1.459, and the birefringence is 0.024, with the higher index for a field along c.", "Born charges in e, as means over directions: Li +1.09, Y +3.53, F −1.16 (principal values −1.54, −1.16 and −0.77).", "Static permittivity, with the ions free and the cell held: 7.33 in the plane of a and b and 7.35 along c, with a mean of 7.34. Of the 5.21 that the ions add to the mean, 1.64 comes from the vibration at 146 cm⁻¹ (kinetic energy 89% F), 0.72 from that at 335 cm⁻¹ (77% F and 22% Y) and 0.64 from that at 208 cm⁻¹ (83% F and 11% Li). The polar vibrations' mean frequency, weighted by what each adds and taken over inverse squares, is 210 cm⁻¹.", "Optical vibrations at Γ, without the longitudinal shift, run from 146 to 476 cm⁻¹, and number 33. The lowest one's kinetic energy is 89% F, and the highest one's 67% Li and 33% F. With the field that a long polar wave brings, the highest frequency in any direction is 597 cm⁻¹, and that vibration's kinetic energy is 54% Li and 37% F."]}, "run_times": {"this_calculation": ["Our DFT code, r²SCAN0 DFPT Γ-point phonons with their ground state (12 atoms, 32 k-points): 6.6 min on 16 vCPUs (AMD EPYC).", "Our DFT code, r²SCAN DFPT Γ-point phonons with their ground state, 2 runs (12 atoms): 36 s (32 k-points) and 66 s (75 k-points) on 16 vCPUs (AMD EPYC).", "Our DFT code, r²SCAN0 single point (12 atoms, 16 k-points): 8 s on 16 vCPUs (AMD EPYC).", "Our DFT code, r²SCAN0 DFPT permittivity and Born charges with their ground state (12 atoms, 16 k-points): 44 s on 16 vCPUs (AMD EPYC).", "Together these used 2.4 vCPU-hours."]}}